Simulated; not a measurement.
{"formula": "Y5CoZn4", "space_group": "P4/mmm", "property": "electric field gradients and quadrupole couplings", "method": {"name": "r²SCAN", "program": "dft", "known_error": "In our tests on 74 crystals, none a known magnet or with a U, 83 quadrupole couplings lay typically 10% from the measured ones, but small ones can be far off, and in four salts with nearly degenerate d orbitals Fe's Mössbauer splittings were mostly 1.6 to 3 times too large."}, "notes": ["The gradients are for atoms at rest. Vzz is the tensor's principal value of largest size. A coupling is the size of eQVzz/h, for the isotope's tabulated quadrupole moment Q (Stone, IAEA, INDC(NDS)-0833, 2021). A site's number counts its element's sites in the structure's order.", "The gradients are those of the magnetic state, whose order, uneven filling of the orbitals or slight distortion can give a site a gradient or an asymmetry that the structure's symmetry forbids. Where it makes a site's atoms differ, the largest is given. An NQR line leaves out the hyperfine field of that order, which would split it.", "The remaining notes are on the crystal's structure and ground state.", "r²SCAN can give a metal moments that are too large, or that the real one lacks, and can choose the wrong order."], "caution": "The crystal's structure or ground state is in some doubt; see the notes after the results.", "values": {"sites": {"Y1": {"Vzz_1e21_V_per_m2": -0.28, "asymmetry": 0.0}, "Y2": {"Vzz_1e21_V_per_m2": -0.32, "asymmetry": 0.0}, "Y3": {"Vzz_1e21_V_per_m2": 0.7, "asymmetry": 0.0}, "Co": {"Vzz_1e21_V_per_m2": 0.65, "asymmetry": 0.0, "Vzz_axis": "along c", "isotope": "59Co", "quadrupole_coupling_size_MHz": 6.59, "highest_NQR_line_MHz": 1.41}, "Zn1": {"Vzz_1e21_V_per_m2": -0.1, "asymmetry": 0.0, "isotope": "67Zn", "quadrupole_coupling_size_MHz": 0.308, "highest_NQR_line_MHz": 0.092}, "Zn2": {"Vzz_1e21_V_per_m2": -0.81, "asymmetry": 0.0, "isotope": "67Zn", "quadrupole_coupling_size_MHz": 2.4, "highest_NQR_line_MHz": 0.721}}}, "structure": {"cell": {"a": 3.526, "c": 17.733}, "sites": [["Y", "1a", 0, 0, 0], ["Y", "2g", 0, 0, 0.2029], ["Y", "2g", 0, 0, 0.4079], ["Co", "1d", 0.5, 0.5, 0.5], ["Zn", "2h", 0.5, 0.5, 0.1015], ["Zn", "2h", 0.5, 0.5, 0.3046]], "relaxed_in": "r²SCAN", "starting_structure": "a calculated one from the Alexandria database"}, "ground_state": {"method": "r²SCAN", "program": "dft", "energy_above_hull_meV_per_atom": 0, "magnetic_order": "antiferromagnetic", "kind_of_order_is_decided_in_this_method": false}, "notes_on_the_results": {"notes": ["By Löwdin's projections, Co's d orbitals hold 7.81 electrons, and dxy + dx²−y² − (dxz + dyz)/2 − dz² is −0.02, with z along the axis of Vzz. These counts move charge from anions to cations, so they compare only between sites with like neighbours, and to about 0.03 electron. A positive imbalance makes Vzz more positive, but uneven p orbitals, which aren't counted, often outweigh it.", "At Y1, Y2, Y3, Zn1 and Zn2, a coarser mesh of k-points may change the gradient by up to a quarter, or by 0.04 × 10²¹ V/m² where it is small.", "The remaining notes are on the crystal's structure and ground state.", "The magnetic order is undecided, since the lowest states are too close to rank with confidence."]}, "run_times": {"this_property": ["r²SCAN single point with electric field gradients, 2 runs (20 atoms, spin-polarised): 48 s (196 k-points) and 76 s (450 k-points) on 16 vCPUs (AMD EPYC).", "r²SCAN single point (20 atoms, 196 k-points, spin-polarised): 63 s on 16 vCPUs (AMD EPYC).", "Together these used 50 vCPU-minutes."]}}